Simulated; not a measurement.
{"formula": "Mg14SnSi", "space_group": "P-6m2", "property": "plasma frequency and Fermi velocity", "method": {"name": "r²SCAN", "program": "The DFT code and BoltzTraP2 26.3.1", "known_error": "In our tests on 28 metals, its plasma frequencies missed the measured ones by 13% in the median and were mostly too high, most of all in the magnets Fe and FeSn, at 1.7 and 2.6 times the measured."}, "notes": ["BoltzTraP2 interpolated the bands from 2254 irreducible k-points. The sums over the Fermi surface are at 300 K, without spin–orbit coupling. The plasma frequency is Drude's, unscreened. All electrons are taken to have one mean free path λ, which isn't calculated. Correlations that make electrons heavier are left out."], "caution": "The crystal's structure or ground state is in some doubt; see the notes after the results.", "values": {"plasma_frequency_eV": 5.15, "rms_fermi_velocity_1e5_m_per_s": 7.63, "resistivity_times_mean_free_path_1e-16_ohm_m2": 15.0, "lowest_plasma_frequency_eV": 5.02, "highest_plasma_frequency_eV": 5.4, "resistivity_times_mean_free_path_along_best_axis_1e-16_ohm_m2": 13.9, "resistivity_times_mean_free_path_along_worst_axis_1e-16_ohm_m2": 15.6}, "structure": {"cell": {"a": 6.274, "c": 10.206}, "sites": [["Mg", "2g", 0, 0, 0.2494], ["Mg", "3j", 0.8329, 0.1671, 0], ["Mg", "3k", 0.8352, 0.1648, 0.5], ["Mg", "6n", 0.4988, 0.5012, 0.2574], ["Sn", "1c", "1/3", "2/3", 0], ["Si", "1d", "1/3", "2/3", 0.5]], "relaxed_in": "r²SCAN", "starting_structure": "a calculated one from the Materials Project"}, "ground_state": {"method": "r²SCAN", "program": "dft", "energy_above_hull_meV_per_atom": 95, "magnetic_order": "none"}, "notes_on_the_results": {"notes": ["The plasma frequency is 5.02 eV in the ab plane and 5.40 along c, with a root mean square of 5.15. On their own k-mesh, these sums have 0.38 states per eV and atom at the Fermi level.", "The resistivity times λ is 15.6 × 10⁻¹⁶ Ω m² in the ab plane and 13.9 along c, with a harmonic mean of 15.0.", "The remaining notes are on the crystal's structure and ground state.", "Learned potentials relaxed some other structures of this formula and put them higher, and DFT didn't calculate them, so one may still be lower."]}, "run_times": {"this_property": ["r²SCAN single point with band energies, 12 runs (16 atoms, 196 k-points): from 10 s (bands at 64 k-points) to 80 s (bands at 1,127 k-points) on 16 vCPUs, summing to 8.5 min.", "BoltzTraP2, band interpolation and Boltzmann transport, 6 runs (16 atoms): from 5 s (9 bands, 30 irreducible k-points) to 65 s (10 bands, 2,254 irreducible k-points) on 4 vCPUs (AMD EPYC), summing to 1.9 min.", "Together these used 2.4 vCPU-hours."]}}